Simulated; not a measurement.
{"material": "amorphous SiO₂/largely crystalline HfO₂ with an oxide layer of Ga", "family": "dipole layers between amorphous silica and largely crystalline hafnia", "design": {"dopant": "Ga", "codopant": null, "share": 50}, "added_cations_1e14_per_cm2": {"Ga": 7.26}, "method": "Learned potentials made this structure. NEP89 quenched the two films, and PET-MAD relaxed them, and then, with every mass set to 25 u, melted the middle of the stack at 5000 K, held it at 3200 K for 4.5 ps, cooled it to 1400 K in 9 ps and then to 100 K, and relaxed it. r²SCAN at 500 eV (PAW, Γ point, dipole correction) then relaxed it for up to 12 steps, towards 0.12 eV/Å. Atoms tagged 0 stayed where the potentials put them, and those tagged 2 moved as one body. The undoped stacks' and crystalline oxides' values were calculated beforehand in the DFT code, with the same PAW files. A threshold shift is the vacuum step of a blank, which is the same stack with a layer of HfO₂, less this stack's.", "check_against_measurements": "This method missed its check: for six elements, differences between mean shifts were 0.32 V off, where 0.25 was allowed and predicting no change gives 0.44. That supports a large change's direction, and not its size. The other quantities are unchecked. No measured shift was compared for Ga.", "limits": "There is no silicon channel, gate metal or fixed charge, and the layer was put at the interface by hand. The potentials have no explicit long-range electrostatics. PET-MAD's energies favour large dipoles more than r²SCAN's do, so it probably exaggerates differences between layers. The slab's free faces can set its gap. The melt's height is fixed by an assumed volume for each oxide, which the added thickness mostly repeats.", "note": "This is one small glass. Its step scatters from glass to glass by 0.6 to 1.2 V, depending on the layer, so only the mean of many is a prediction. A state's shares are as the DFT code divides it among the atoms, and another division would give other shares.", "zero_of_the_shifts": "The blank only adds HfO₂ to HfO₂, which should shift nothing, yet its vacuum step lies 0.26 ± 0.05 V from that of the stack with no layer, for an unknown cause. So the zero of these shifts is unsure by about that much, and those from the blank were mostly more negative than the measured ones.", "threshold_shift_of_all_cells_V": {"mean": 0.137, "standard_error": 0.067, "cells": 128, "mean_from_the_stack_with_no_layer": 0.402}, "r2SCAN": {"vacuum_step_hafnia_less_silica_eV": -2.27, "slab_gap_eV": 3.21, "highest_filled_state_shares": {"O": 0.95, "Si": 0.02, "Hf": 0.0, "Ga": 0.02}, "lowest_empty_state_shares": {"O": 0.49, "Si": 0.03, "Hf": 0.1, "Ga": 0.38}, "threshold_shift_V": 0.413, "largest_force_left_eV_per_angstrom": 0.084, "dopants": {"Ga": {"effective_coordination_number": 3.97, "oxygen_bond_angstrom": 1.869, "share_of_its_oxygens_on_Si": 0.33, "share_of_its_oxygens_on_Hf": 0.67}}, "Si_O_Si_bridges": 43, "oxygens_on_one_Si": 10, "O_O_bonds": 0}, "structure_from_the_learned_potentials": {"cell_angstrom": [10.5, 10.5, 29.0], "elements": "O O Si O Si O O O O O Si Si O O O O O O O Si O O Si O O O O O Si O O O O Si O Si O Si O O Si O O O Si O O O Si O Si Si Si Si Si O O O O O O O O O Si Si Si Si O Si O Si Hf O O O Hf Hf O O O O O O Hf Hf O O O O O O O O O O O O O O O Hf Hf O O Hf Hf O O Hf Hf O O O Hf O O Hf Hf Hf O Hf O O O O O Hf O O Hf Hf O Hf O O O O Hf Hf O O Hf Hf Ga O Ga O Ga O Ga O Ga O O O O O Ga O Ga Ga O O", "tags": "00010011011110000011101100110101000001010110010010111111110011111000000011221221212122212111122122222211211112222122112211212112221121111212111211111111111111111111", "positions_angstrom": [[3.497, 2.172, 6.503], [4.709, 10.22, 8.83], [0.591, 2.062, 8.865], [7.281, 2.447, 9.379], [2.102, 1.363, 6.513], [1.678, 7.81, 5.405], [0.741, 1.962, 10.465], [4.892, 5.17, 13.104], [9.574, 1.588, 8.521], [8.623, 0.55, 10.806], [7.134, 3.95, 9.849], [9.343, 5.062, 11.563], [6.035, 4.071, 11.023], [1.025, 2.388, 5.848], [9.637, 4.157, 6.596], [4.038, 8.484, 6.057], [7.383, 0.137, 8.472], [5.687, 0.768, 6.663], [5.23, 8.385, 10.508], [5.415, 5.44, 11.637], [9.61, 6.492, 10.828], [10.448, 8.305, 9.138], [4.562, 1.037, 9.825], [8.645, 4.251, 10.343], [1.365, 6.654, 7.786], [8.922, 6.267, 8.217], [7.811, 8.035, 9.724], [2.409, 7.936, 10.112], [2.509, 8.99, 6.163], [7.296, 9.067, 12.028], [2.26, 10.498, 5.638], [3.173, 1.332, 10.572], [4.19, 7.248, 8.434], [8.236, 1.189, 9.34], [9.948, 6.637, 5.871], [6.011, 10.142, 7.804], [7.526, 5.428, 6.176], [4.028, 7.418, 10.025], [5.747, 3.474, 6.578], [5.058, 10.056, 13.417], [4.978, 2.168, 7.118], [0.313, 4.51, 12.064], [1.465, 4.898, 14.429], [4.911, 2.234, 8.761], [9.001, 5.64, 6.725], [8.409, 4.928, 12.852], [5.216, 6.1, 6.538], [1.629, 1.094, 8.062], [0.87, 3.656, 13.325], [0.963, 3.523, 8.225], [4.245, 8.756, 13.896], [9.205, 7.258, 9.464], [5.589, 0.912, 12.703], [1.85, 1.37, 11.506], [6.752, 8.024, 10.954], [4.177, 5.976, 10.712], [6.618, 6.54, 11.566], [1.86, 2.494, 12.749], [6.573, 4.87, 8.631], [2.074, 9.091, 7.716], [6.786, 3.333, 14.632], [5.581, 0.829, 11.063], [5.19, 7.702, 14.74], [1.56, 10.384, 12.036], [8.185, 10.414, 12.25], [6.244, 4.941, 7.024], [4.938, 7.596, 7.066], [1.471, 7.997, 8.711], [6.199, 8.6, 7.338], [1.042, 6.544, 6.187], [1.518, 5.007, 5.903], [0.704, 3.779, 6.623], [10.052, 7.592, 19.542], [7.215, 1.21, 17.458], [6.424, 6.654, 21.779], [9.924, 4.131, 21.59], [2.874, 6.603, 19.006], [8.173, 5.539, 22.072], [8.169, 9.418, 23.525], [9.536, 9.382, 18.511], [6.423, 4.13, 21.588], [9.176, 0.249, 15.958], [2.923, 6.654, 21.781], [1.142, 6.212, 19.956], [4.673, 5.54, 22.071], [1.172, 0.292, 22.057], [8.176, 6.979, 23.592], [8.29, 0.789, 20.027], [9.922, 1.411, 21.771], [1.19, 0.181, 19.978], [3.078, 9.21, 14.927], [8.684, 3.226, 16.241], [10.203, 1.909, 18.152], [4.67, 9.419, 23.529], [4.673, 6.978, 23.595], [6.243, 7.183, 17.726], [6.42, 9.382, 21.576], [4.671, 4.165, 23.541], [9.923, 6.657, 21.77], [4.671, 1.723, 23.586], [9.923, 9.385, 21.574], [6.424, 8.129, 23.162], [1.97, 8.874, 16.504], [4.715, 0.347, 19.991], [2.923, 9.38, 21.575], [5.037, 6.449, 16.203], [6.476, 1.088, 19.319], [6.733, 9.607, 18.644], [6.721, 5.138, 16.529], [1.172, 5.539, 22.07], [9.923, 8.127, 23.157], [1.174, 4.166, 23.542], [1.172, 1.723, 23.588], [3.207, 6.989, 16.937], [2.923, 8.128, 23.162], [2.922, 1.406, 21.77], [1.315, 0.264, 16.346], [10.299, 1.911, 16.25], [9.923, 2.873, 23.169], [6.422, 2.872, 23.168], [4.186, 8.104, 19.576], [8.241, 6.527, 16.71], [8.171, 4.165, 23.544], [9.701, 6.512, 17.963], [2.921, 4.13, 21.586], [2.838, 4.639, 18.021], [9.293, 5.809, 15.151], [4.671, 0.29, 22.056], [1.168, 6.978, 23.592], [6.422, 1.406, 21.773], [6.631, 3.0, 16.634], [3.815, 3.542, 19.406], [8.172, 1.723, 23.59], [2.983, 9.882, 19.435], [1.784, 2.748, 16.093], [1.671, 8.361, 18.609], [2.988, 1.877, 18.62], [1.171, 9.418, 23.528], [3.136, 1.318, 16.746], [8.172, 0.293, 22.056], [8.119, 7.206, 19.983], [4.413, 5.467, 19.901], [6.282, 7.945, 19.578], [2.922, 2.872, 23.166], [8.562, 4.044, 14.458], [7.198, 0.975, 13.011], [0.334, 6.533, 14.326], [0.349, 8.105, 15.471], [9.447, 9.27, 14.889], [3.492, 8.077, 12.638], [1.804, 8.602, 12.219], [4.669, 2.117, 13.216], [2.498, 4.407, 16.093], [3.519, 9.96, 17.501], [10.17, 2.97, 14.192], [4.835, 2.124, 16.174], [8.11, 8.439, 16.042], [5.641, 2.943, 18.782], [8.106, 9.918, 17.316], [0.584, 7.46, 12.836], [10.016, 0.546, 19.29], [5.075, 3.656, 14.038], [9.384, 9.958, 13.232], [4.212, 4.666, 15.533]]}, "structure_after_r2SCAN": {"cell_angstrom": [10.5, 10.5, 29.0], "elements": "O O Si O Si O O O O O Si Si O O O O O O O Si O O Si O O O O O Si O O O O Si O Si O Si O O Si O O O Si O O O Si O Si Si Si Si Si O O O O O O O O O Si Si Si Si O Si O Si Hf O O O Hf Hf O O O O O O Hf Hf O O O O O O O O O O O O O O O Hf Hf O O Hf Hf O O Hf Hf O O O Hf O O Hf Hf Hf O Hf O O O O O Hf O O Hf Hf O Hf O O O O Hf Hf O O Hf Hf Ga O Ga O Ga O Ga O Ga O O O O O Ga O Ga Ga O O", "tags": "00010011011110000011101100110101000001010110010010111111110011111000000011221221212122212111122122222211211112222122112211212112221121111212111211111111111111111111", "positions_angstrom": [[3.497, 2.172, 6.503], [4.709, 10.22, 8.83], [0.591, 2.062, 8.865], [7.292, 2.455, 9.406], [2.102, 1.363, 6.513], [1.678, 7.81, 5.405], [0.766, 1.995, 10.467], [4.836, 5.16, 13.078], [9.574, 1.588, 8.521], [8.653, 0.549, 10.781], [7.161, 3.967, 9.848], [9.402, 5.118, 11.497], [6.083, 4.105, 11.035], [1.025, 2.388, 5.848], [9.637, 4.157, 6.596], [4.038, 8.484, 6.057], [7.383, 0.137, 8.472], [5.687, 0.768, 6.663], [5.263, 8.407, 10.473], [5.413, 5.454, 11.636], [9.63, 6.547, 10.795], [10.448, 8.305, 9.138], [4.58, 1.042, 9.813], [8.681, 4.273, 10.32], [1.365, 6.654, 7.786], [8.922, 6.267, 8.217], [7.805, 8.045, 9.717], [2.425, 7.973, 10.103], [2.509, 8.99, 6.163], [7.322, 9.087, 12.032], [2.26, 10.498, 5.638], [3.212, 1.38, 10.571], [4.19, 7.248, 8.434], [8.236, 1.189, 9.34], [9.948, 6.637, 5.871], [6.011, 10.142, 7.804], [7.526, 5.428, 6.176], [4.048, 7.44, 10.022], [5.747, 3.474, 6.578], [5.081, 10.155, 13.379], [4.978, 2.168, 7.118], [0.393, 4.604, 11.966], [1.539, 5.1, 14.332], [4.911, 2.234, 8.761], [9.001, 5.64, 6.725], [8.5, 5.062, 12.804], [5.216, 6.1, 6.538], [1.629, 1.094, 8.062], [0.971, 3.82, 13.25], [0.963, 3.523, 8.225], [4.319, 8.808, 13.759], [9.197, 7.285, 9.434], [5.643, 0.985, 12.649], [1.901, 1.464, 11.507], [6.765, 8.042, 10.959], [4.192, 5.99, 10.692], [6.601, 6.576, 11.609], [1.94, 2.626, 12.718], [6.573, 4.87, 8.631], [2.074, 9.091, 7.716], [6.89, 3.528, 14.547], [5.631, 0.84, 11.022], [5.319, 7.795, 14.581], [1.639, 10.492, 12.091], [8.206, 10.442, 12.219], [6.244, 4.941, 7.024], [4.938, 7.596, 7.066], [1.471, 7.997, 8.711], [6.199, 8.6, 7.338], [1.042, 6.544, 6.187], [1.518, 5.007, 5.903], [0.704, 3.779, 6.623], [10.19, 7.887, 19.406], [7.288, 1.457, 17.314], [6.563, 7.057, 21.645], [10.063, 4.534, 21.455], [3.011, 6.934, 18.913], [8.313, 5.941, 21.937], [8.309, 9.82, 23.391], [9.662, 9.678, 18.411], [6.563, 4.532, 21.454], [9.319, 0.472, 15.871], [3.062, 7.056, 21.647], [1.275, 6.533, 19.849], [4.812, 5.942, 21.937], [1.311, 0.694, 21.923], [8.316, 7.382, 23.457], [8.428, 1.146, 19.885], [10.062, 1.813, 21.637], [1.343, 0.54, 19.843], [3.125, 9.184, 14.786], [8.791, 3.462, 16.181], [10.372, 2.194, 18.025], [4.81, 9.821, 23.395], [4.813, 7.381, 23.46], [6.376, 7.444, 17.638], [6.56, 9.785, 21.442], [4.811, 4.568, 23.406], [10.063, 7.059, 21.635], [4.81, 2.126, 23.452], [10.063, 9.788, 21.44], [6.563, 8.531, 23.028], [2.068, 9.124, 16.385], [4.833, 0.712, 19.862], [3.062, 9.782, 21.441], [5.147, 6.675, 16.129], [6.601, 1.387, 19.184], [6.87, 9.886, 18.558], [6.836, 5.386, 16.452], [1.311, 5.942, 21.936], [10.063, 8.529, 23.022], [1.313, 4.568, 23.408], [1.312, 2.125, 23.454], [3.342, 7.281, 16.879], [3.062, 8.531, 23.028], [3.062, 1.808, 21.636], [1.474, 0.536, 16.119], [10.427, 2.144, 16.124], [10.062, 3.275, 23.035], [6.562, 3.274, 23.034], [4.326, 8.45, 19.472], [8.354, 6.775, 16.628], [8.311, 4.567, 23.41], [9.846, 6.8, 17.846], [3.061, 4.532, 21.452], [2.903, 4.947, 17.961], [9.372, 6.028, 15.075], [4.811, 0.692, 21.922], [1.308, 7.38, 23.458], [6.562, 1.809, 21.639], [6.751, 3.274, 16.54], [3.928, 3.859, 19.293], [8.312, 2.126, 23.456], [3.123, 10.21, 19.292], [1.88, 3.042, 16.013], [1.792, 8.68, 18.518], [3.153, 2.201, 18.456], [1.311, 9.82, 23.394], [3.249, 1.619, 16.59], [8.312, 0.695, 21.922], [8.255, 7.473, 19.861], [4.572, 5.804, 19.762], [6.405, 8.216, 19.461], [3.062, 3.274, 23.032], [8.654, 4.244, 14.405], [7.245, 1.022, 12.982], [0.4, 6.728, 14.24], [0.439, 8.298, 15.409], [9.553, 9.462, 14.83], [3.576, 8.142, 12.496], [1.886, 8.704, 12.104], [4.74, 2.2, 13.138], [2.568, 4.706, 16.022], [3.619, 10.263, 17.342], [10.27, 3.158, 14.136], [4.918, 2.455, 15.941], [8.206, 8.68, 15.982], [5.76, 3.254, 18.637], [8.213, 10.186, 17.209], [0.655, 7.593, 12.734], [10.152, 0.848, 19.167], [5.112, 3.686, 14.069], [9.45, 10.041, 13.157], [4.292, 4.934, 15.538]]}, "run_times": ["melt and quench of 2 cells with the learned potential PET-MAD, 64 runs (164 atoms): 2,658 to 6,344 s each on 4 vCPUs (AMD EPYC, Intel Xeon).", "r²SCAN relaxation, 128 runs (164 atoms): 89 to 1,094 s each on 16 vCPUs (AMD EPYC, Intel Xeon).", "HSE06 single point, 4 runs (164 atoms): 358 to 728 s each on 16 vCPUs (AMD EPYC, Intel Xeon)."]}